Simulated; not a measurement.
{"series": "Selective deposition: HfCl₄ [hafnium tetrachloride], after EtOH [ethanol], on two surfaces. The first is bare Cu(111), and the second is each member in turn", "what_changes": "the second surface", "about": "These values are gathered from the members' own records, and the series may have further members that aren't given here. A pair of members is compared in the methods that have both. The methods disagree on it if two put it in opposite orders, each by more than any stated margin, and it's otherwise too close to tell if one is within that margin. Signs are counted likewise. A percentage is null where the mean size is within the margin. Agreement between methods doesn't show that they're right.", "quantities": [{"quantity": "the inhibitor's binding energy on the first clean surface less that on the second, in eV, which is negative where the first binds it more strongly", "methods_and_checks": ["Plane-wave PAW DFT, on periodic slabs. Learned potentials quenched any glass and proposed the poses and paths, and r²SCAN+rVV10 refined the lowest, so it gives the structures, bond lengths and charges. The other functionals' energies are single points on those structures, with hybrids only where the slab has a gap. A lower pose or path may exist, and only a few sorts of first reaction were searched. This method's transition states missed our check against measurements: r²SCAN+rVV10 put 18 of 19, mostly of small molecules on silicon and metals, lower against the gas than experiments do, and was off by 0.38 eV on average (76% of their mean size, or 3.7 decades in a rate at 250 °C), and rev-vdW-DF2 by 0.30 eV (59%). A second check judged r²SCAN+rVV10's mean errors by pass marks that we fixed beforehand. Its measurements are mostly of small molecules, and its desorptions mostly of weakly bound ones, near 200 K. The 55 free-energy barriers to desorption from metals were 22% off, mostly too high, which passes, but is no better than guessing one value for all (rev-vdW-DF2 was 30% off, mostly too low, and misses). Without Au and Ag r²SCAN+rVV10's error is 32%, which would miss. The 31 on bare oxides and graphite were 18% off, which passes (rev-vdW-DF2 was 29% off, and misses). The 20 prefactors of desorption were 1.5 decades off, mostly too high, which only just passes, but is no better than guessing one value for all. The 16 free-energy barriers to a first reaction on metals were 26% off, mostly too low, which misses (rev-vdW-DF2 was 26% off, mostly too low, and misses). The 14 free-energy barriers to a layer's decomposition on metals were 51% off, mostly too high, which misses, and is no better than guessing one value for all (rev-vdW-DF2 was 50% off, and misses). The worst was four times too high, in a perfect layer that left its fragments no free site, and 3 more layers gave no value. The 10 chances that a precursor reacts at a collision were 4.2 decades off, too high in 8, which misses, and is no better than guessing one value for all (rev-vdW-DF2 was 4.0 decades off, too high in 8, and misses). About half of those references are our estimates from the dose that saturates a face, whereas the calculation is for its best site. The 12 chances that H₂ or CH₄ reacts at a collision with a metal were 1.6 decades off, too high in 12, which passes (rev-vdW-DF2 was 1.0 decades off, too high in 10, and passes). The 43 full layers' densities were 27% off, which misses. On metals the outcome was right for 42 of 43 molecules that react on heating, and 18 of 27 that leave whole, which misses. Another 5 of its slowest cases hadn't ended. No rate was checked for a precursor of Mo, Ru or Hf, on a native oxide, or for any precursor on a layer. These are calculated steps on ideal slabs, and no forecast of whether or where a film grows, even where the methods agree. A rule that we built on such steps called 22 of 50 published cases of selective deposition rightly (44%), where always saying “no selectivity” gets 25."], "members": [{"member": "AlN(0001), with NH₂ on three in four of the top Al atoms and NH₃ on the rest", "r²SCAN+rVV10": -0.17, "rev-vdW-DF2": -0.05, "optB88-vdW": -0.02}, {"member": "amorphous Al₂O₃ with 7.2 OH per nm²", "r²SCAN+rVV10": 0.53, "rev-vdW-DF2": 0.57, "optB88-vdW": 0.64}, {"member": "amorphous HfO₂ with 6.7 OH per nm²", "r²SCAN+rVV10": 0.56, "rev-vdW-DF2": 0.58, "optB88-vdW": 0.66}, {"member": "amorphous SiO₂ with 4.1 OH per nm²", "r²SCAN+rVV10": 0.35, "rev-vdW-DF2": 0.51, "optB88-vdW": 0.57}, {"member": "amorphous Ta₂O₅ with 4.7 OH per nm²", "r²SCAN+rVV10": 0.55, "rev-vdW-DF2": 0.59, "optB88-vdW": 0.7}, {"member": "amorphous TiO₂ with 4.1 OH per nm²", "r²SCAN+rVV10": 0.6, "rev-vdW-DF2": 0.61, "optB88-vdW": 0.63}, {"member": "hydroxylated monoclinic ZrO₂(-111), with 4.5 bridging OH per nm²", "note": "Its binding on ZrO₂ has these doubts. The face has rearranged under the bound molecule, in that 1 of its Zr–O bonds parted. The binding includes that, and no barrier to it was searched for.", "r²SCAN+rVV10": 0.73, "rev-vdW-DF2": 0.77, "optB88-vdW": 0.79}, {"member": "methylated amorphous SiO₂ (a model of SiOCH), with 2.8 Si–CH₃ and 1.4 OH per nm²", "r²SCAN+rVV10": 0.12, "rev-vdW-DF2": 0.26, "optB88-vdW": 0.33}, {"member": "β-Si₃N₄(0001) with 6.0 OH and 6.0 NH per nm²", "r²SCAN+rVV10": 0.14, "rev-vdW-DF2": 0.26, "optB88-vdW": 0.3}], "agreement": {"margin": 0.05, "all methods": {"on_each_member's_sign": {"agree": 8, "disagree": 0, "too_close_to_tell": 1}, "on_each_pair's_order": {"agree": 29, "disagree": 0, "too_close_to_tell": 7}}, "rev-vdW-DF2 against r²SCAN+rVV10": {"on_each_member's_sign": {"agree": 8, "disagree": 0, "too_close_to_tell": 1}, "on_each_pair's_order": {"agree": 29, "disagree": 0, "too_close_to_tell": 7}, "mean_difference": 0.0767, "mean_absolute_difference_as_percent_of_the_mean_size": 18.4, "mean_absolute_difference_in_changes_between_members_as_percent_of_their_mean_size": 19.7}, "optB88-vdW against r²SCAN+rVV10": {"on_each_member's_sign": {"agree": 8, "disagree": 0, "too_close_to_tell": 1}, "on_each_pair's_order": {"agree": 29, "disagree": 0, "too_close_to_tell": 7}, "mean_difference": 0.132, "mean_absolute_difference_as_percent_of_the_mean_size": 31.7, "mean_absolute_difference_in_changes_between_members_as_percent_of_their_mean_size": 22.5}}}]}